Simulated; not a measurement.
{"formula": "NbVSe4", "space_group": "P-6m2", "property": "magnetic ground state among collinear orders", "method": {"name": "r²SCAN+rVV10", "program": "dft", "known_error": "On metals of V to Ni other than oxides and halides in our tests, it told rightly whether a magnet has a net moment or is an antiferromagnet in 82 of 96, made strong magnets' net moments 14% too large on average, and gave moments to 13 of 22 that have no magnetic order. Its competing phases and elements may have used any of our builds. Put on one zero, their energies agreed within 0.13 meV per atom in nine of ten, but about one magnetic run in fifty ended in another state."}, "notes": ["The moments are spins alone, and a site's is that within a sphere whose radius is about 0.4 of its atom's shortest bond.", "A label such as Se1 counts that element's sites, in the structure's order.", "Moments that are too large can reverse the polarisation's sign, as they do in iron.", "In our tests, without rVV10, r²SCAN made most magnetic metals' net moments too large, a few by over half. A weak moment can be several times too large, and even a large one may not be real.", "Without a U, r²SCAN+rVV10 can turn an insulating sulfide or selenide with moments into a metal, as r²SCAN did GaV₄S₈ in our tests, though most such metals had no gap in HSE06 either."], "caution": "Some of these results are doubtful; see the notes after them.", "values": {"magnetic_order": "ferromagnetic", "kind_of_order_is_decided_in_this_method": false, "net_moment_μB_per_formula_unit": 1.88, "magnetisation_T": 0.17, "site_moments_μB": {"Nb": 0.51, "V": 1.09, "Se1": -0.11}, "spin_polarisation_at_fermi_level_percent": -40, "list_of_orders": [{"order": "parallel spins", "energy_meV_per_magnetic_atom": 0}, {"order": "spins opposed in none of the V–V pairs at 3.41 Å, none at 5.90 Å and half of the Nb–V pairs at 6.74 Å", "energy_meV_per_magnetic_atom": 0.4}, {"order": "Nb opposed to V (spins opposed in none of the V–V pairs at 3.41 Å, none at 5.90 Å and all of the Nb–V pairs at 6.74 Å)", "energy_meV_per_magnetic_atom": 0.8}]}, "structure": {"cell": {"a": 3.41, "c": 12.889}, "sites": [["Nb", "1a", 0, 0, 0], ["V", "1d", "1/3", "2/3", 0.5], ["Se", "2g", 0, 0, 0.3788], ["Se", "2h", "1/3", "2/3", 0.131]], "relaxed_in": "r²SCAN+rVV10", "starting_structure": "a calculated one from the Open Quantum Materials Database"}, "ground_state": {"method": "r²SCAN+rVV10", "program": "dft", "energy_above_hull_meV_per_atom": 26}, "notes_on_the_results": {"notes": ["By their coarse meshes of k-points, the list's energies can be several meV off.", "The polarisation is averaged over about 0.1 eV, and is negative since it favours the minority spin.", "The magnetic order is undecided, since the lowest states are too close to rank with confidence. One of them has opposed spins and no net moment, and the values are for another.", "This is the lowest state found from 11 collinear starts. The list's distances and energies, per Nb or V atom, are from rougher runs with fewer k-points, on the structure relaxed from parallel spins. With the two compared states relaxed and with the full k-points, the best other state lies 0.6 meV per Nb or V atom higher. The list leaves out further states, from +14.2 up.", "It isn't a half-metal: the minority spin has a gap of 0.15 eV, but the Fermi level lies 0.08 eV above it."]}}